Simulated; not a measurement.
{"formula": "Sr2Zn3GaGe4", "space_group": "P-4m2", "property": "electric field gradients and quadrupole couplings", "method": {"name": "r²SCAN", "program": "dft", "known_error": "In our tests on 74 crystals, 83 quadrupole couplings of various elements lay typically 10% from the measured ones, and within 25% four times in five, though small ones can be far off."}, "notes": ["The gradients are for atoms at rest. Vzz is the tensor's principal value of largest size. A coupling is the size of eQVzz/h, for the isotope's tabulated quadrupole moment Q (Stone, IAEA, INDC(NDS)-0833, 2021). A site's number counts its element's sites in the structure's order."], "caution": "Some of these results are doubtful; see the notes after them.", "values": {"sites": {"Sr": {"Vzz_1e21_V_per_m2": 1.56, "asymmetry": 0.43, "isotope": "87Sr", "quadrupole_coupling_size_MHz": 11.5, "highest_NQR_line_MHz": 1.88}, "Zn1": {"Vzz_1e21_V_per_m2": -2.28, "asymmetry": 0.0, "isotope": "67Zn", "quadrupole_coupling_size_MHz": 6.71, "highest_NQR_line_MHz": 2.01}, "Zn2": {"Vzz_1e21_V_per_m2": -1.88, "asymmetry": 0.15, "isotope": "67Zn", "quadrupole_coupling_size_MHz": 5.54, "highest_NQR_line_MHz": 1.65}, "Ga": {"Vzz_1e21_V_per_m2": -4.38, "asymmetry": 0.0, "Vzz_axis": "along c", "isotope": "69Ga", "quadrupole_coupling_size_MHz": 18.1, "highest_NQR_line_MHz": 9.06}, "Ge1": {"Vzz_1e21_V_per_m2": -12.8, "asymmetry": 0.0, "isotope": "73Ge", "quadrupole_coupling_size_MHz": 60.6, "highest_NQR_line_MHz": 10.1}, "Ge2": {"Vzz_1e21_V_per_m2": -13.3, "asymmetry": 0.0, "isotope": "73Ge", "quadrupole_coupling_size_MHz": 63.0, "highest_NQR_line_MHz": 10.5}, "Ge3": {"Vzz_1e21_V_per_m2": 5.2, "asymmetry": 0.41, "isotope": "73Ge", "quadrupole_coupling_size_MHz": 24.7, "highest_NQR_line_MHz": 4.05}}}, "structure": {"cell": {"a": 4.443, "c": 10.444}, "sites": [["Sr", "2g", 0, 0.5, 0.2526], ["Zn", "1a", 0, 0, 0], ["Zn", "2g", 0, 0.5, 0.6289], ["Ga", "1b", 0.5, 0.5, 0], ["Ge", "1c", 0.5, 0.5, 0.5], ["Ge", "1d", 0, 0, 0.5], ["Ge", "2g", 0, 0.5, 0.867]], "relaxed_in": "r²SCAN", "starting_structure": "a calculated one from the Alexandria database"}, "ground_state": {"method": "r²SCAN", "program": "dft", "energy_above_hull_meV_per_atom": 19, "magnetic_order": "none"}, "notes_on_the_results": {"notes": ["By Löwdin's projections, Ga's p orbital along the axis of Vzz holds 0.74 electrons, and the two across it 0.68 each on average. These counts move charge from anions to cations, so they compare only between sites with like neighbours, and to about 0.03 electron. In our tests an imbalance of under 0.2 electron followed the gradient poorly.", "At Sr, Zn1, Zn2, Ge1, Ge2 and Ge3, a coarser mesh of k-points may change the gradient by up to a quarter, or by 0.04 × 10²¹ V/m² where it is small."]}, "run_times": {"this_property": ["r²SCAN single point with electric field gradients, 2 runs (10 atoms): 20 s (968 k-points) and 34 s (1,960 k-points) on 16 vCPUs (AMD EPYC).", "r²SCAN single point (10 atoms, 432 k-points): 42 s on 4 vCPUs (AMD EPYC).", "Together these used 17 vCPU-minutes."]}}